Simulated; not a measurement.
{"material": "amorphous Si₀.₅Sr₀.₅O₁.₀₉N₀.₂₇ on GaN", "family": "amorphous insulators on GaN and silicon carbide", "design": {"channel": "GaN", "host": "Si", "guest": "Sr", "share": 0.5, "nitrogen": 0.2}, "what": "one periodic stack of amorphous Si₀.₅Sr₀.₅O₁.₀₉N₀.₂₇ and GaN(0001), with two interfaces", "formula": "Ga120Sr25H18N136O60Si25", "method": "Quenched from the melt with the learned potential PET-MAD, and partly relaxed in r²SCAN with the channel's inner planes held. The barriers use this stack's line-up, HSE06 edges for the channel, and dielectric-dependent PBE0 edges for the vibrating glass. The channel is two mirrored halves, whose backs are capped with hydrogen and face each other across a gap.", "check_against_measurements": {"summary": "Barriers for holes were compared with 18 photoemission values from three groups, mostly of simple oxides on GaN. A change of insulator within one group's values was 0.63 eV off, against 1.03 eV for predicting no change, but among the metal oxides alone it was hardly better than predicting no change. Barriers for electrons failed the same check (1.6 eV off, no better than no change), and oxynitrides, the interface's own dipole and the other properties are unchecked.", "properties": {"barrier for holes": {"bar": "missed, with an error in a change of 0.63 eV, where 0.5 was allowed and predicting no change gives 1.03", "least_change_taken_as_resolved": "0.65 eV"}}, "failed": {"barrier for electrons": "an error in a change of 1.63 eV, against a bar of 0.50 and 1.60 for predicting no change"}}, "caveats": ["By our own rule, a cell is partly crystallised if its cations' strongest Bragg peak is over half a perfect crystal's. Glassy ones have 0.15 to 0.4 of it, and some lie between.", "The hybrid's gaps of these glasses can miss those of real films by about 2 eV either way. Silica's is 9.9 eV against a measured 8.9 (Afanas'ev and Stesmans, 2000), and MgO's barriers on GaN are 2.3 eV for holes and 0.1 for electrons, against a measured 1.2 and 2.8 (Supardan and colleagues, 2019)."], "caution": "Some of these results are doubtful; see the notes after them.", "against_photoemission": "This very pair wasn't compared. In the check's SiO₂ on GaN, the barrier for holes is within 0.1 eV of the median of 2 series of measurements (whose values span 1.2 eV). Nitrogen moves the valence edge, and this design may miss by another amount.", "quench_ps": 13.8, "partly_crystallised": false, "strongest_bragg_peak_of_the_cations": 0.175, "barriers_ev": {"electrons": 2.537, "holes": -0.097}, "r2scan_gap_at_one_k_point_ev": 0.672, "largest_force_left_ev_angstrom": 0.11, "structure_from_learned_potential": {"lattice_angstrom": [[9.567, 5.524, 0.0], [-9.567, 5.524, 0.0], [0.0, 0.0, 49.932]], "sites_fractional": [["Ga", 0.9978, 0.4943, 0.5661], ["Ga", 0.1726, 0.8313, 0.5644], ["Ga", 0.0028, 0.0019, 0.561], ["Ga", 0.1653, 0.3298, 0.5602], ["Ga", 0.3342, 0.6626, 0.5615], ["Ga", 0.3306, 0.1662, 0.5639], ["Ga", 0.5109, 0.5024, 0.5632], ["Ga", 0.6662, 0.8327, 0.5601], ["Ga", 0.4955, 0.9946, 0.5642], ["Ga", 0.6643, 0.3291, 0.5515], ["Ga", 0.8408, 0.674, 0.5646], ["Ga", 0.8306, 0.1635, 0.5601], ["N", 0.1629, 0.6599, 0.5504], ["N", 0.3344, 0.9997, 0.5503], ["N", 0.167, 0.1657, 0.5475], ["N", 0.338, 0.4974, 0.5499], ["N", 0.4982, 0.8319, 0.5486], ["N", 0.4976, 0.3309, 0.5483], ["N", 0.6744, 0.6702, 0.5491], ["N", 0.8349, 0.9994, 0.5482], ["N", 0.6606, 0.1593, 0.5479], ["N", 0.8334, 0.5003, 0.5503], ["N", 0.0075, 0.8349, 0.5503], ["N", 0.9974, 0.3323, 0.5493], ["Ga", 0.166, 0.666, 0.5109], ["Ga", 0.3333, 0.9999, 0.511], ["Ga", 0.1667, 0.1662, 0.5094], ["Ga", 0.3343, 0.5001, 0.5103], ["Ga", 0.4995, 0.8333, 0.5098], ["Ga", 0.4959, 0.3328, 0.509], ["Ga", 0.6681, 0.667, 0.5102], ["Ga", 0.8341, 0.9995, 0.5094], ["Ga", 0.6652, 0.1623, 0.5085], ["Ga", 0.8373, 0.504, 0.5098], ["Ga", 0.0018, 0.8338, 0.5107], ["Ga", 0.0, 0.3342, 0.5101], ["N", 0.0, 0.5, 0.4971], ["N", 0.1667, 0.8333, 0.4971], ["N", 0.0, 0.0, 0.4971], ["N", 0.1667, 0.3333, 0.4971], ["N", 0.3333, 0.6667, 0.4971], ["N", 0.3333, 0.1667, 0.4971], ["N", 0.5, 0.5, 0.4971], ["N", 0.6667, 0.8333, 0.4971], ["N", 0.5, 0.0, 0.4971], ["N", 0.6667, 0.3333, 0.4971], ["N", 0.8333, 0.6667, 0.4971], ["N", 0.8333, 0.1667, 0.4971], ["Ga", 0.0, 0.5, 0.4579], ["Ga", 0.1667, 0.8333, 0.4579], ["Ga", 0.0, 0.0, 0.4579], ["Ga", 0.1667, 0.3333, 0.4579], ["Ga", 0.3333, 0.6667, 0.4579], ["Ga", 0.3333, 0.1667, 0.4579], ["Ga", 0.5, 0.5, 0.4579], ["Ga", 0.6667, 0.8333, 0.4579], ["Ga", 0.5, 0.0, 0.4579], ["Ga", 0.6667, 0.3333, 0.4579], ["Ga", 0.8333, 0.6667, 0.4579], ["Ga", 0.8333, 0.1667, 0.4579], ["N", 0.1667, 0.6667, 0.4451], ["N", 0.3333, 1.0, 0.4451], ["N", 0.1667, 0.1667, 0.4451], ["N", 0.3333, 0.5, 0.4451], ["N", 0.5, 0.8333, 0.4451], ["N", 0.5, 0.3333, 0.4451], ["N", 0.6667, 0.6667, 0.4451], ["N", 0.8333, 1.0, 0.4451], ["N", 0.6667, 0.1667, 0.4451], ["N", 0.8333, 0.5, 0.4451], ["N", 0.0, 0.8333, 0.4451], ["N", 1.0, 0.3333, 0.4451], ["Ga", 0.1667, 0.6667, 0.4059], ["Ga", 0.3333, 1.0, 0.4059], ["Ga", 0.1667, 0.1667, 0.4059], ["Ga", 0.3333, 0.5, 0.4059], ["Ga", 0.5, 0.8333, 0.4059], ["Ga", 0.5, 0.3333, 0.4059], ["Ga", 0.6667, 0.6667, 0.4059], ["Ga", 0.8333, 1.0, 0.4059], ["Ga", 0.6667, 0.1667, 0.4059], ["Ga", 0.8333, 0.5, 0.4059], ["Ga", 0.0, 0.8333, 0.4059], ["Ga", 1.0, 0.3333, 0.4059], ["N", 0.0, 0.5, 0.3931], ["N", 0.1667, 0.8333, 0.3931], ["N", 0.0, 0.0, 0.3931], ["N", 0.1667, 0.3333, 0.3931], ["N", 0.3333, 0.6667, 0.3931], ["N", 0.3333, 0.1667, 0.3931], ["N", 0.5, 0.5, 0.3931], ["N", 0.6667, 0.8333, 0.3931], ["N", 0.5, 0.0, 0.3931], ["N", 0.6667, 0.3333, 0.3931], ["N", 0.8333, 0.6667, 0.3931], ["N", 0.8333, 0.1667, 0.3931], ["Ga", 0.0, 0.5, 0.3539], ["Ga", 0.1667, 0.8333, 0.3539], ["Ga", 0.0, 0.0, 0.3539], ["Ga", 0.1667, 0.3333, 0.3539], ["Ga", 0.3333, 0.6667, 0.3539], ["Ga", 0.3333, 0.1667, 0.3539], ["Ga", 0.5, 0.5, 0.3539], ["Ga", 0.6667, 0.8333, 0.3539], ["Ga", 0.5, 0.0, 0.3539], ["Ga", 0.6667, 0.3333, 0.3539], ["Ga", 0.8333, 0.6667, 0.3539], ["Ga", 0.8333, 0.1667, 0.3539], ["N", 0.1667, 0.6667, 0.341], ["N", 0.3333, 1.0, 0.341], ["N", 0.1667, 0.1667, 0.341], ["N", 0.3333, 0.5, 0.341], ["N", 0.5, 0.8333, 0.341], ["N", 0.5, 0.3333, 0.341], ["N", 0.6667, 0.6667, 0.341], ["N", 0.8333, 1.0, 0.341], ["N", 0.6667, 0.1667, 0.341], ["N", 0.8333, 0.5, 0.341], ["N", 0.0, 0.8333, 0.341], ["N", 1.0, 0.3333, 0.341], ["H", 0.3333, 1.0, 0.3206], ["H", 0.1667, 0.1667, 0.3206], ["H", 0.3333, 0.5, 0.3206], ["H", 0.5, 0.8333, 0.3206], ["H", 0.6667, 0.6667, 0.3206], ["H", 0.6667, 0.1667, 0.3206], ["H", 0.8333, 0.5, 0.3206], ["H", 0.0, 0.8333, 0.3206], ["H", 1.0, 0.3333, 0.3206], ["Ga", 0.0032, 0.503, 0.0069], ["Ga", 0.1652, 0.8342, 0.9966], ["Ga", 0.0023, 0.0052, 0.0015], ["Ga", 0.172, 0.3353, 0.0012], ["Ga", 0.334, 0.6624, 0.9981], ["Ga", 0.332, 0.167, 0.0016], ["Ga", 0.5005, 0.4995, 0.0006], ["Ga", 0.6684, 0.8339, 0.0011], ["Ga", 0.5015, 0.9971, 0.0003], ["Ga", 0.6657, 0.3324, 0.0019], ["Ga", 0.8319, 0.6659, 0.9996], ["Ga", 0.8344, 0.1673, 0.0013], ["N", 0.1695, 0.6708, 0.0124], ["N", 0.3337, 0.9978, 0.0115], ["N", 0.1676, 0.1679, 0.0148], ["N", 0.3363, 0.5006, 0.0134], ["N", 0.4983, 0.8303, 0.0128], ["N", 0.4995, 0.3328, 0.0138], ["N", 0.6679, 0.6671, 0.013], ["N", 0.8353, 0.0019, 0.014], ["N", 0.6657, 0.1663, 0.0133], ["N", 0.8345, 0.5011, 0.0133], ["N", 0.9988, 0.8329, 0.0115], ["N", 0.0023, 0.3345, 0.0127], ["Ga", 0.1698, 0.6699, 0.0521], ["Ga", 0.3333, 0.9993, 0.0514], ["Ga", 0.1669, 0.1667, 0.053], ["Ga", 0.3343, 0.5007, 0.0521], ["Ga", 0.4996, 0.8327, 0.0518], ["Ga", 0.4992, 0.3333, 0.0525], ["Ga", 0.6668, 0.6669, 0.0521], ["Ga", 0.8337, 0.9997, 0.0525], ["Ga", 0.666, 0.1661, 0.0523], ["Ga", 0.8322, 0.5005, 0.053], ["Ga", 0.0003, 0.8332, 0.0513], ["Ga", 0.0004, 0.3318, 0.0529], ["N", 0.0, 0.5, 0.0648], ["N", 0.1667, 0.8333, 0.0648], ["N", 0.0, 0.0, 0.0648], ["N", 0.1667, 0.3333, 0.0648], ["N", 0.3333, 0.6667, 0.0648], ["N", 0.3333, 0.1667, 0.0648], ["N", 0.5, 0.5, 0.0648], ["N", 0.6667, 0.8333, 0.0648], ["N", 0.5, 0.0, 0.0648], ["N", 0.6667, 0.3333, 0.0648], ["N", 0.8333, 0.6667, 0.0648], ["N", 0.8333, 0.1667, 0.0648], ["Ga", 0.0, 0.5, 0.104], ["Ga", 0.1667, 0.8333, 0.104], ["Ga", 0.0, 0.0, 0.104], ["Ga", 0.1667, 0.3333, 0.104], ["Ga", 0.3333, 0.6667, 0.104], ["Ga", 0.3333, 0.1667, 0.104], ["Ga", 0.5, 0.5, 0.104], ["Ga", 0.6667, 0.8333, 0.104], ["Ga", 0.5, 0.0, 0.104], ["Ga", 0.6667, 0.3333, 0.104], ["Ga", 0.8333, 0.6667, 0.104], ["Ga", 0.8333, 0.1667, 0.104], ["N", 0.1667, 0.6667, 0.1168], ["N", 0.3333, 1.0, 0.1168], ["N", 0.1667, 0.1667, 0.1168], ["N", 0.3333, 0.5, 0.1168], ["N", 0.5, 0.8333, 0.1168], ["N", 0.5, 0.3333, 0.1168], ["N", 0.6667, 0.6667, 0.1168], ["N", 0.8333, 1.0, 0.1168], ["N", 0.6667, 0.1667, 0.1168], ["N", 0.8333, 0.5, 0.1168], ["N", 0.0, 0.8333, 0.1168], ["N", 1.0, 0.3333, 0.1168], ["Ga", 0.1667, 0.6667, 0.156], ["Ga", 0.3333, 1.0, 0.156], ["Ga", 0.1667, 0.1667, 0.156], ["Ga", 0.3333, 0.5, 0.156], ["Ga", 0.5, 0.8333, 0.156], ["Ga", 0.5, 0.3333, 0.156], ["Ga", 0.6667, 0.6667, 0.156], ["Ga", 0.8333, 1.0, 0.156], ["Ga", 0.6667, 0.1667, 0.156], ["Ga", 0.8333, 0.5, 0.156], ["Ga", 0.0, 0.8333, 0.156], ["Ga", 1.0, 0.3333, 0.156], ["N", 0.0, 0.5, 0.1689], ["N", 0.1667, 0.8333, 0.1689], ["N", 0.0, 0.0, 0.1689], ["N", 0.1667, 0.3333, 0.1689], ["N", 0.3333, 0.6667, 0.1689], ["N", 0.3333, 0.1667, 0.1689], ["N", 0.5, 0.5, 0.1689], ["N", 0.6667, 0.8333, 0.1689], ["N", 0.5, 0.0, 0.1689], ["N", 0.6667, 0.3333, 0.1689], ["N", 0.8333, 0.6667, 0.1689], ["N", 0.8333, 0.1667, 0.1689], ["Ga", 0.0, 0.5, 0.2081], ["Ga", 0.1667, 0.8333, 0.2081], ["Ga", 0.0, 0.0, 0.2081], ["Ga", 0.1667, 0.3333, 0.2081], ["Ga", 0.3333, 0.6667, 0.2081], ["Ga", 0.3333, 0.1667, 0.2081], ["Ga", 0.5, 0.5, 0.2081], ["Ga", 0.6667, 0.8333, 0.2081], ["Ga", 0.5, 0.0, 0.2081], ["Ga", 0.6667, 0.3333, 0.2081], ["Ga", 0.8333, 0.6667, 0.2081], ["Ga", 0.8333, 0.1667, 0.2081], ["N", 0.1667, 0.6667, 0.2209], ["N", 0.3333, 1.0, 0.2209], ["N", 0.1667, 0.1667, 0.2209], ["N", 0.3333, 0.5, 0.2209], ["N", 0.5, 0.8333, 0.2209], ["N", 0.5, 0.3333, 0.2209], ["N", 0.6667, 0.6667, 0.2209], ["N", 0.8333, 1.0, 0.2209], ["N", 0.6667, 0.1667, 0.2209], ["N", 0.8333, 0.5, 0.2209], ["N", 0.0, 0.8333, 0.2209], ["N", 1.0, 0.3333, 0.2209], ["H", 0.3333, 1.0, 0.2413], ["H", 0.1667, 0.1667, 0.2413], ["H", 0.3333, 0.5, 0.2413], ["H", 0.5, 0.8333, 0.2413], ["H", 0.6667, 0.6667, 0.2413], ["H", 0.6667, 0.1667, 0.2413], ["H", 0.8333, 0.5, 0.2413], ["H", 0.0, 0.8333, 0.2413], ["H", 1.0, 0.3333, 0.2413], ["Sr", 0.1766, 0.3856, 0.7069], ["O", 0.3178, 0.636, 0.9628], ["Si", 0.4436, 0.0609, 0.8758], ["O", 0.3557, 0.9712, 0.7993], ["Si", 0.1587, 0.1668, 0.6093], ["N", 0.6991, 0.6244, 0.8476], ["O", 0.4467, 0.7915, 0.6936], ["Si", 0.6937, 0.5566, 0.8172], ["O", 0.3533, 0.9479, 0.8534], ["O", 0.0372, 0.1434, 0.6911], ["O", 0.7245, 0.0081, 0.6398], ["O", 0.9178, 0.9577, 0.8095], ["Sr", 0.3102, 0.7893, 0.9342], ["Si", 0.5865, 0.9124, 0.8991], ["Sr", 0.5858, 0.5534, 0.699], ["Sr", 0.1613, 0.7229, 0.7847], ["Si", 0.6819, 0.0653, 0.8488], ["O", 0.7715, 0.4586, 0.8132], ["Si", 0.8628, 0.4426, 0.7878], ["O", 0.6645, 0.3579, 0.9655], ["O", 0.789, 0.8286, 0.6896], ["O", 0.7191, 0.6596, 0.7388], ["Sr", 0.4914, 0.6786, 0.8528], ["O", 0.6733, 0.8608, 0.5968], ["O", 0.6855, 0.8685, 0.9649], ["Sr", 0.3631, 0.469, 0.6239], ["O", 0.2152, 0.8212, 0.6011], ["Sr", 0.9561, 0.2022, 0.8908], ["O", 0.033, 0.0392, 0.9648], ["N", 0.1922, 0.0736, 0.7393], ["O", 0.8068, 0.6364, 0.962], ["Sr", 0.0403, 0.6557, 0.6348], ["Si", 0.3313, 0.6772, 0.6728], ["Sr", 0.9493, 0.2668, 0.6297], ["Sr", 0.0109, 0.2268, 0.8022], ["O", 0.9652, 0.4663, 0.6021], ["N", 0.135, 0.4344, 0.8774], ["O", 0.8109, 0.1529, 0.965], ["Si", 0.6827, 0.3221, 0.6697], ["O", 0.6389, 0.4577, 0.9206], ["Si", 0.246, 0.3845, 0.8661], ["N", 0.1483, 0.1952, 0.6421], ["O", 0.0284, 0.7945, 0.8194], ["Si", 0.6624, 0.9913, 0.6099], ["O", 0.6048, 0.154, 0.8628], ["O", 0.4619, 0.6212, 0.8004], ["N", 0.3168, 0.7734, 0.6465], ["O", 0.8408, 0.0849, 0.765], ["O", 0.786, 0.2796, 0.777], ["O", 0.3095, 0.7392, 0.8257], ["Sr", 0.9796, 0.8471, 0.9361], ["Sr", 0.6762, 0.9715, 0.6859], ["O", 0.7768, 0.1402, 0.5958], ["Si", 0.3481, 0.8055, 0.6134], ["O", 0.2956, 0.4306, 0.8343], ["O", 0.3116, 0.1696, 0.9647], ["N", 0.0182, 0.8137, 0.7112], ["Si", 0.8238, 0.2103, 0.7505], ["Si", 0.31, 0.1748, 0.7148], ["N", 0.3738, 0.1488, 0.8893], ["O", 0.0204, 0.9258, 0.6616], ["N", 0.981, 0.8368, 0.7647], ["O", 0.2167, 0.8343, 0.7435], ["Si", 0.6066, 0.1997, 0.7127], ["Si", 0.6638, 0.4943, 0.9518], ["Sr", 0.661, 0.8458, 0.7869], ["O", 0.1473, 0.3055, 0.5971], ["Sr", 0.9522, 0.5427, 0.7124], ["Si", 0.1099, 0.8937, 0.7397], ["O", 0.6913, 0.3703, 0.7023], ["Si", 0.3937, 0.9075, 0.8242], ["N", 0.6751, 0.9434, 0.8706], ["Si", 0.9412, 0.8321, 0.7983], ["Si", 0.6849, 0.0059, 0.9543], ["O", 0.4547, 0.1601, 0.7249], ["Si", 0.8259, 0.6646, 0.761], ["Sr", 0.9024, 0.8647, 0.8549], ["O", 0.278, 0.3299, 0.7873], ["O", 0.1706, 0.2056, 0.8673], ["Sr", 0.7208, 0.4467, 0.6121], ["N", 0.1782, 0.1923, 0.9198], ["N", 0.4967, 0.9655, 0.6039], ["O", 0.8407, 0.1716, 0.8414], ["O", 0.5315, 0.9969, 0.9619], ["N", 0.3114, 0.1802, 0.6003], ["O", 0.8315, 0.3691, 0.6568], ["O", 0.3694, 0.5528, 0.669], ["Si", 0.3881, 0.456, 0.8056], ["O", 0.0131, 0.027, 0.5983], ["O", 0.1829, 0.3199, 0.9649], ["Sr", 0.5807, 0.4053, 0.8733], ["O", 0.5698, 0.9697, 0.8242], ["O", 0.3971, 0.4557, 0.8814], ["O", 0.5241, 0.4274, 0.8104], ["O", 0.4861, 0.7527, 0.9074], ["O", 0.5548, 0.5106, 0.5982], ["O", 0.5286, 0.5013, 0.9638], ["Sr", 0.4924, 0.1807, 0.9356], ["Sr", 0.2913, 0.8887, 0.6981], ["N", 0.8857, 0.5506, 0.7619], ["O", 0.1744, 0.6051, 0.6879], ["Sr", 0.9304, 0.0019, 0.7297], ["O", 0.3658, 0.341, 0.7174], ["O", 0.1534, 0.8278, 0.9603], ["N", 0.7708, 0.6861, 0.7929], ["O", 0.704, 0.0136, 0.9219], ["O", 0.8644, 0.6542, 0.6686], ["O", 0.4764, 0.981, 0.9012], ["Sr", 0.3609, 0.4975, 0.9289], ["Si", 0.921, 0.8015, 0.6845], ["O", 0.5801, 0.353, 0.6523], ["Sr", 0.8308, 0.8397, 0.6273], ["Sr", 0.3905, 0.1073, 0.639], ["Si", 0.1745, 0.1785, 0.9526], ["O", 0.3448, 0.669, 0.5989], ["O", 0.5876, 0.1506, 0.6797], ["Sr", 0.3808, 0.1792, 0.7769], ["Sr", 0.0821, 0.5714, 0.8451], ["Si", 0.1226, 0.0991, 0.6699], ["O", 0.0104, 0.4717, 0.8016], ["Si", 0.2053, 0.1205, 0.892], ["N", 0.2692, 0.1061, 0.6835], ["N", 0.6915, 0.1348, 0.7281], ["O", 0.9704, 0.3243, 0.7363], ["O", 0.0769, 0.956, 0.8909], ["O", 0.8726, 0.6832, 0.6009]]}, "structure_after_r2scan": {"lattice_angstrom": [[9.567, 5.524, 0.0], [-9.567, 5.524, 0.0], [0.0, 0.0, 49.932]], "sites_fractional": [["Ga", 0.9966, 0.4953, 0.5663], ["Ga", 0.1712, 0.8319, 0.564], ["Ga", 0.0013, 0.0019, 0.5607], ["Ga", 0.1639, 0.3305, 0.5601], ["Ga", 0.3333, 0.6638, 0.5618], ["Ga", 0.3285, 0.1664, 0.5637], ["Ga", 0.5096, 0.5036, 0.5633], ["Ga", 0.6648, 0.8339, 0.5599], ["Ga", 0.4943, 0.9952, 0.5638], ["Ga", 0.6638, 0.33, 0.5522], ["Ga", 0.8395, 0.6743, 0.5642], ["Ga", 0.8308, 0.1646, 0.5602], ["N", 0.1624, 0.6608, 0.5503], ["N", 0.3334, 0.0004, 0.55], ["N", 0.1654, 0.1664, 0.5472], ["N", 0.3368, 0.4986, 0.5499], ["N", 0.4968, 0.8324, 0.5483], ["N", 0.497, 0.3317, 0.5484], ["N", 0.6732, 0.6714, 0.549], ["N", 0.8339, 0.0003, 0.548], ["N", 0.6603, 0.1604, 0.548], ["N", 0.8328, 0.5009, 0.5501], ["N", 0.0067, 0.8356, 0.5499], ["N", 0.9964, 0.3334, 0.5492], ["Ga", 0.1659, 0.666, 0.5111], ["Ga", 0.3332, 0.0, 0.511], ["Ga", 0.1665, 0.1664, 0.5094], ["Ga", 0.3342, 0.5003, 0.5105], ["Ga", 0.4992, 0.8332, 0.5099], ["Ga", 0.496, 0.3329, 0.5093], ["Ga", 0.6681, 0.6673, 0.5103], ["Ga", 0.834, 0.9998, 0.5095], ["Ga", 0.6651, 0.1626, 0.5088], ["Ga", 0.8371, 0.5038, 0.51], ["Ga", 0.0018, 0.8339, 0.5107], ["Ga", 0.9999, 0.3344, 0.5103], ["N", 0.0, 0.5, 0.4971], ["N", 0.1667, 0.8333, 0.4971], ["N", 0.0, 0.0, 0.4971], ["N", 0.1667, 0.3333, 0.4971], ["N", 0.3333, 0.6667, 0.4971], ["N", 0.3333, 0.1667, 0.4971], ["N", 0.5, 0.5, 0.4971], ["N", 0.6667, 0.8333, 0.4971], ["N", 0.5, 0.0, 0.4971], ["N", 0.6667, 0.3333, 0.4971], ["N", 0.8333, 0.6667, 0.4971], ["N", 0.8333, 0.1667, 0.4971], ["Ga", 0.0, 0.5, 0.4579], ["Ga", 0.1667, 0.8333, 0.4579], ["Ga", 0.0, 0.0, 0.4579], ["Ga", 0.1667, 0.3333, 0.4579], ["Ga", 0.3333, 0.6667, 0.4579], ["Ga", 0.3333, 0.1667, 0.4579], ["Ga", 0.5, 0.5, 0.4579], ["Ga", 0.6667, 0.8333, 0.4579], ["Ga", 0.5, 0.0, 0.4579], ["Ga", 0.6667, 0.3333, 0.4579], ["Ga", 0.8333, 0.6667, 0.4579], ["Ga", 0.8333, 0.1667, 0.4579], ["N", 0.1667, 0.6667, 0.4451], ["N", 0.3333, 1.0, 0.4451], ["N", 0.1667, 0.1667, 0.4451], ["N", 0.3333, 0.5, 0.4451], ["N", 0.5, 0.8333, 0.4451], ["N", 0.5, 0.3333, 0.4451], ["N", 0.6667, 0.6667, 0.4451], ["N", 0.8333, 1.0, 0.4451], ["N", 0.6667, 0.1667, 0.4451], ["N", 0.8333, 0.5, 0.4451], ["N", 0.0, 0.8333, 0.4451], ["N", 1.0, 0.3333, 0.4451], ["Ga", 0.1667, 0.6667, 0.4059], ["Ga", 0.3333, 1.0, 0.4059], ["Ga", 0.1667, 0.1667, 0.4059], ["Ga", 0.3333, 0.5, 0.4059], ["Ga", 0.5, 0.8333, 0.4059], ["Ga", 0.5, 0.3333, 0.4059], ["Ga", 0.6667, 0.6667, 0.4059], ["Ga", 0.8333, 1.0, 0.4059], ["Ga", 0.6667, 0.1667, 0.4059], ["Ga", 0.8333, 0.5, 0.4059], ["Ga", 0.0, 0.8333, 0.4059], ["Ga", 1.0, 0.3333, 0.4059], ["N", 0.0, 0.5, 0.3931], ["N", 0.1667, 0.8333, 0.3931], ["N", 0.0, 0.0, 0.3931], ["N", 0.1667, 0.3333, 0.3931], ["N", 0.3333, 0.6667, 0.3931], ["N", 0.3333, 0.1667, 0.3931], ["N", 0.5, 0.5, 0.3931], ["N", 0.6667, 0.8333, 0.3931], ["N", 0.5, 0.0, 0.3931], ["N", 0.6667, 0.3333, 0.3931], ["N", 0.8333, 0.6667, 0.3931], ["N", 0.8333, 0.1667, 0.3931], ["Ga", 0.0, 0.5, 0.3539], ["Ga", 0.1667, 0.8333, 0.3539], ["Ga", 0.0, 0.0, 0.3539], ["Ga", 0.1667, 0.3333, 0.3539], ["Ga", 0.3333, 0.6667, 0.3539], ["Ga", 0.3333, 0.1667, 0.3539], ["Ga", 0.5, 0.5, 0.3539], ["Ga", 0.6667, 0.8333, 0.3539], ["Ga", 0.5, 0.0, 0.3539], ["Ga", 0.6667, 0.3333, 0.3539], ["Ga", 0.8333, 0.6667, 0.3539], ["Ga", 0.8333, 0.1667, 0.3539], ["N", 0.1667, 0.6667, 0.341], ["N", 0.3333, 1.0, 0.341], ["N", 0.1667, 0.1667, 0.341], ["N", 0.3333, 0.5, 0.341], ["N", 0.5, 0.8333, 0.341], ["N", 0.5, 0.3333, 0.341], ["N", 0.6667, 0.6667, 0.341], ["N", 0.8333, 1.0, 0.341], ["N", 0.6667, 0.1667, 0.341], ["N", 0.8333, 0.5, 0.341], ["N", 0.0, 0.8333, 0.341], ["N", 1.0, 0.3333, 0.341], ["H", 0.3333, 1.0, 0.3206], ["H", 0.1667, 0.1667, 0.3206], ["H", 0.3333, 0.5, 0.3206], ["H", 0.5, 0.8333, 0.3206], ["H", 0.6667, 0.6667, 0.3206], ["H", 0.6667, 0.1667, 0.3206], ["H", 0.8333, 0.5, 0.3206], ["H", 0.0, 0.8333, 0.3206], ["H", 1.0, 0.3333, 0.3206], ["Ga", 0.0031, 0.5035, 0.0062], ["Ga", 0.1646, 0.8344, 0.9962], ["Ga", 0.0021, 0.0055, 0.0013], ["Ga", 0.172, 0.3357, 0.0007], ["Ga", 0.3338, 0.6633, 0.9976], ["Ga", 0.3317, 0.1675, 0.0013], ["Ga", 0.5005, 0.5, 0.9998], ["Ga", 0.668, 0.8345, 0.0008], ["Ga", 0.5016, 0.998, 0.9998], ["Ga", 0.6658, 0.3332, 0.0014], ["Ga", 0.8318, 0.6668, 0.9992], ["Ga", 0.8339, 0.1673, 0.0009], ["N", 0.1694, 0.6711, 0.0123], ["N", 0.3337, 0.9984, 0.0114], ["N", 0.1676, 0.1685, 0.0148], ["N", 0.3365, 0.5012, 0.0131], ["N", 0.4983, 0.8313, 0.0127], ["N", 0.4995, 0.3335, 0.0136], ["N", 0.6677, 0.6676, 0.0127], ["N", 0.8352, 0.0023, 0.0139], ["N", 0.6659, 0.1673, 0.0132], ["N", 0.8346, 0.502, 0.0131], ["N", 0.9985, 0.8332, 0.0116], ["N", 0.0021, 0.3348, 0.0125], ["Ga", 0.1697, 0.6699, 0.0519], ["Ga", 0.3333, 0.9994, 0.0512], ["Ga", 0.1669, 0.1668, 0.0528], ["Ga", 0.3344, 0.5008, 0.0518], ["Ga", 0.4995, 0.8328, 0.0516], ["Ga", 0.4991, 0.3335, 0.0522], ["Ga", 0.6666, 0.6669, 0.0518], ["Ga", 0.8336, 0.9998, 0.0524], ["Ga", 0.6658, 0.1662, 0.0521], ["Ga", 0.8322, 0.5007, 0.0527], ["Ga", 0.0001, 0.8332, 0.0512], ["Ga", 0.0004, 0.3319, 0.0526], ["N", 0.0, 0.5, 0.0648], ["N", 0.1667, 0.8333, 0.0648], ["N", 0.0, 0.0, 0.0648], ["N", 0.1667, 0.3333, 0.0648], ["N", 0.3333, 0.6667, 0.0648], ["N", 0.3333, 0.1667, 0.0648], ["N", 0.5, 0.5, 0.0648], ["N", 0.6667, 0.8333, 0.0648], ["N", 0.5, 0.0, 0.0648], ["N", 0.6667, 0.3333, 0.0648], ["N", 0.8333, 0.6667, 0.0648], ["N", 0.8333, 0.1667, 0.0648], ["Ga", 0.0, 0.5, 0.104], ["Ga", 0.1667, 0.8333, 0.104], ["Ga", 0.0, 0.0, 0.104], ["Ga", 0.1667, 0.3333, 0.104], ["Ga", 0.3333, 0.6667, 0.104], ["Ga", 0.3333, 0.1667, 0.104], ["Ga", 0.5, 0.5, 0.104], ["Ga", 0.6667, 0.8333, 0.104], ["Ga", 0.5, 0.0, 0.104], ["Ga", 0.6667, 0.3333, 0.104], ["Ga", 0.8333, 0.6667, 0.104], ["Ga", 0.8333, 0.1667, 0.104], ["N", 0.1667, 0.6667, 0.1168], ["N", 0.3333, 1.0, 0.1168], ["N", 0.1667, 0.1667, 0.1168], ["N", 0.3333, 0.5, 0.1168], ["N", 0.5, 0.8333, 0.1168], ["N", 0.5, 0.3333, 0.1168], ["N", 0.6667, 0.6667, 0.1168], ["N", 0.8333, 1.0, 0.1168], ["N", 0.6667, 0.1667, 0.1168], ["N", 0.8333, 0.5, 0.1168], ["N", 0.0, 0.8333, 0.1168], ["N", 1.0, 0.3333, 0.1168], ["Ga", 0.1667, 0.6667, 0.156], ["Ga", 0.3333, 1.0, 0.156], ["Ga", 0.1667, 0.1667, 0.156], ["Ga", 0.3333, 0.5, 0.156], ["Ga", 0.5, 0.8333, 0.156], ["Ga", 0.5, 0.3333, 0.156], ["Ga", 0.6667, 0.6667, 0.156], ["Ga", 0.8333, 1.0, 0.156], ["Ga", 0.6667, 0.1667, 0.156], ["Ga", 0.8333, 0.5, 0.156], ["Ga", 0.0, 0.8333, 0.156], ["Ga", 1.0, 0.3333, 0.156], ["N", 0.0, 0.5, 0.1689], ["N", 0.1667, 0.8333, 0.1689], ["N", 0.0, 0.0, 0.1689], ["N", 0.1667, 0.3333, 0.1689], ["N", 0.3333, 0.6667, 0.1689], ["N", 0.3333, 0.1667, 0.1689], ["N", 0.5, 0.5, 0.1689], ["N", 0.6667, 0.8333, 0.1689], ["N", 0.5, 0.0, 0.1689], ["N", 0.6667, 0.3333, 0.1689], ["N", 0.8333, 0.6667, 0.1689], ["N", 0.8333, 0.1667, 0.1689], ["Ga", 0.0, 0.5, 0.2081], ["Ga", 0.1667, 0.8333, 0.2081], ["Ga", 0.0, 0.0, 0.2081], ["Ga", 0.1667, 0.3333, 0.2081], ["Ga", 0.3333, 0.6667, 0.2081], ["Ga", 0.3333, 0.1667, 0.2081], ["Ga", 0.5, 0.5, 0.2081], ["Ga", 0.6667, 0.8333, 0.2081], ["Ga", 0.5, 0.0, 0.2081], ["Ga", 0.6667, 0.3333, 0.2081], ["Ga", 0.8333, 0.6667, 0.2081], ["Ga", 0.8333, 0.1667, 0.2081], ["N", 0.1667, 0.6667, 0.2209], ["N", 0.3333, 1.0, 0.2209], ["N", 0.1667, 0.1667, 0.2209], ["N", 0.3333, 0.5, 0.2209], ["N", 0.5, 0.8333, 0.2209], ["N", 0.5, 0.3333, 0.2209], ["N", 0.6667, 0.6667, 0.2209], ["N", 0.8333, 1.0, 0.2209], ["N", 0.6667, 0.1667, 0.2209], ["N", 0.8333, 0.5, 0.2209], ["N", 0.0, 0.8333, 0.2209], ["N", 1.0, 0.3333, 0.2209], ["H", 0.3333, 1.0, 0.2413], ["H", 0.1667, 0.1667, 0.2413], ["H", 0.3333, 0.5, 0.2413], ["H", 0.5, 0.8333, 0.2413], ["H", 0.6667, 0.6667, 0.2413], ["H", 0.6667, 0.1667, 0.2413], ["H", 0.8333, 0.5, 0.2413], ["H", 0.0, 0.8333, 0.2413], ["H", 1.0, 0.3333, 0.2413], ["Sr", 0.1575, 0.3871, 0.7066], ["O", 0.3153, 0.6376, 0.9623], ["Si", 0.4395, 0.0607, 0.8758], ["O", 0.3445, 0.9755, 0.8001], ["Si", 0.1521, 0.1656, 0.6088], ["N", 0.6881, 0.624, 0.8461], ["O", 0.4199, 0.7826, 0.6952], ["Si", 0.6718, 0.5518, 0.8157], ["O", 0.3469, 0.9442, 0.8541], ["O", 0.0247, 0.15, 0.6894], ["O", 0.7192, 0.0094, 0.6396], ["O", 0.8793, 0.9495, 0.8083], ["Sr", 0.305, 0.7879, 0.9329], ["Si", 0.5844, 0.9145, 0.8986], ["Sr", 0.5607, 0.5439, 0.6973], ["Sr", 0.1339, 0.7253, 0.7861], ["Si", 0.6762, 0.0687, 0.8483], ["O", 0.7422, 0.4491, 0.8106], ["Si", 0.8417, 0.4374, 0.7867], ["O", 0.6651, 0.3591, 0.9651], ["O", 0.7702, 0.826, 0.6882], ["O", 0.6972, 0.6348, 0.7357], ["Sr", 0.4906, 0.6803, 0.8524], ["O", 0.6714, 0.8648, 0.5962], ["O", 0.6834, 0.8686, 0.9647], ["Sr", 0.3596, 0.4577, 0.625], ["O", 0.2138, 0.8244, 0.6005], ["Sr", 0.9486, 0.1938, 0.8906], ["O", 0.0311, 0.0376, 0.9649], ["N", 0.1702, 0.0699, 0.7385], ["O", 0.8066, 0.6383, 0.9616], ["Sr", 0.0406, 0.6624, 0.6352], ["Si", 0.3145, 0.6778, 0.6721], ["Sr", 0.9451, 0.2696, 0.6311], ["Sr", 0.9831, 0.2179, 0.7997], ["O", 0.9633, 0.4696, 0.6022], ["N", 0.1334, 0.4293, 0.8813], ["O", 0.8105, 0.1524, 0.9647], ["Si", 0.6583, 0.3161, 0.6692], ["O", 0.6421, 0.4594, 0.9201], ["Si", 0.2413, 0.3824, 0.8674], ["N", 0.1427, 0.1951, 0.6413], ["O", 0.0054, 0.802, 0.8164], ["Si", 0.6608, 0.9953, 0.6096], ["O", 0.5983, 0.1554, 0.8624], ["O", 0.438, 0.6165, 0.7995], ["N", 0.3162, 0.7841, 0.6462], ["O", 0.8166, 0.0787, 0.7632], ["O", 0.7634, 0.2752, 0.7751], ["O", 0.2991, 0.7402, 0.8249], ["Sr", 0.9787, 0.8506, 0.9347], ["Sr", 0.6478, 0.9611, 0.6845], ["O", 0.7783, 0.1436, 0.5957], ["Si", 0.3472, 0.8098, 0.6131], ["O", 0.2748, 0.4367, 0.8354], ["O", 0.31, 0.1682, 0.9646], ["N", 0.0007, 0.8108, 0.7098], ["Si", 0.7997, 0.2042, 0.7489], ["Si", 0.29, 0.1728, 0.7146], ["N", 0.3705, 0.1493, 0.889], ["O", 0.0057, 0.9284, 0.6612], ["N", 0.9485, 0.8349, 0.7624], ["O", 0.1893, 0.8292, 0.7443], ["Si", 0.5842, 0.1952, 0.7123], ["Si", 0.6642, 0.4954, 0.9513], ["Sr", 0.6336, 0.8427, 0.7856], ["O", 0.1421, 0.3052, 0.5967], ["Sr", 0.932, 0.5429, 0.7123], ["Si", 0.084, 0.89, 0.7391], ["O", 0.6719, 0.3655, 0.7016], ["Si", 0.3842, 0.9084, 0.8241], ["N", 0.6722, 0.9477, 0.8701], ["Si", 0.908, 0.8293, 0.796], ["Si", 0.6831, 0.0062, 0.9539], ["O", 0.4352, 0.16, 0.725], ["Si", 0.8024, 0.6558, 0.7594], ["Sr", 0.8964, 0.8598, 0.8533], ["O", 0.2497, 0.3242, 0.7888], ["O", 0.1681, 0.2045, 0.8672], ["Sr", 0.7201, 0.4527, 0.6141], ["N", 0.1745, 0.1854, 0.9198], ["N", 0.4957, 0.9694, 0.603], ["O", 0.8348, 0.1793, 0.8412], ["O", 0.531, 0.9989, 0.9618], ["N", 0.3059, 0.18, 0.5998], ["O", 0.8029, 0.357, 0.6551], ["O", 0.3551, 0.5553, 0.6678], ["Si", 0.3637, 0.4529, 0.8062], ["O", 0.0083, 0.025, 0.5976], ["O", 0.1817, 0.3185, 0.9646], ["Sr", 0.5808, 0.4053, 0.8719], ["O", 0.561, 0.9708, 0.8241], ["O", 0.3969, 0.4535, 0.8805], ["O", 0.4986, 0.4241, 0.811], ["O", 0.4833, 0.7543, 0.9066], ["O", 0.5534, 0.5131, 0.5981], ["O", 0.5274, 0.5005, 0.9632], ["Sr", 0.4897, 0.1843, 0.9345], ["Sr", 0.2744, 0.8887, 0.6997], ["N", 0.873, 0.5513, 0.7615], ["O", 0.1505, 0.6016, 0.6841], ["Sr", 0.9133, 0.0074, 0.7275], ["O", 0.343, 0.3385, 0.7168], ["O", 0.1501, 0.8263, 0.9601], ["N", 0.7416, 0.6781, 0.7906], ["O", 0.7029, 0.0126, 0.9216], ["O", 0.8498, 0.6574, 0.6658], ["O", 0.4762, 0.9846, 0.9014], ["Sr", 0.3522, 0.4951, 0.9273], ["Si", 0.9035, 0.8004, 0.6834], ["O", 0.5593, 0.3544, 0.6522], ["Sr", 0.8222, 0.8365, 0.6269], ["Sr", 0.371, 0.0994, 0.6394], ["Si", 0.1726, 0.1764, 0.9525], ["O", 0.3441, 0.6728, 0.5989], ["O", 0.5607, 0.1453, 0.679], ["Sr", 0.3562, 0.1764, 0.7769], ["Sr", 0.0904, 0.5452, 0.8438], ["Si", 0.1101, 0.1004, 0.6694], ["O", 0.9868, 0.4627, 0.801], ["Si", 0.2017, 0.1173, 0.8915], ["N", 0.2542, 0.1053, 0.6832], ["N", 0.6688, 0.1265, 0.7262], ["O", 0.9463, 0.3186, 0.7346], ["O", 0.0738, 0.9529, 0.89], ["O", 0.8716, 0.686, 0.6002]]}, "definitions": "The barrier for holes is the channel's valence edge less the insulator's, and that for electrons is the insulator's conduction edge less the channel's. By our own rule, the glass's valence edge passes over one filled level for every 20 anions, which in oxides usually puts it 0.2 to 0.7 eV under the highest, and with nitrogen can put it further. Its conduction edge passes over up to as many empty levels that are spread over fewer than ten atoms.", "notes_on_the_results": {"known_limit": "Against 12 measured cases on GaN and SiC, ten of this method's conduction edges were within about 0.8 eV, as often high as low. MgO's was about 3 eV too low, and that of an oxide of Al and Ti 1.5 eV too high. So a change in the barrier for electrons between insulators was no better than predicting none. "}, "run_times": ["r²SCAN and HSE06 on the channel's crystal (4 atoms): 11 s on 16 vCPUs (Intel Xeon).", "melt, quench and vibrations of the glass with PET-MAD, 6 runs (109 atoms): 3,058 to 3,167 s each on 4 vCPUs (AMD EPYC).", "r²SCAN relaxation of the glass in the DFT code, 6 runs (109 atoms): 121 to 418 s each on 16 vCPUs (AMD EPYC, Intel Xeon).", "levels of the glass in the DFT code, once with HSE06 and twice with dielectric-dependent PBE0, 6 runs (109 atoms): 290 to 366 s each on 16 vCPUs (Intel Xeon).", "melt and quench of the insulator on the channel with PET-MAD, 10 runs (294 atoms): 834 to 1,782 s each on 16 vCPUs (AMD EPYC, Intel Xeon).", "r²SCAN relaxation of the stack in the DFT code, 10 runs (384 atoms): 383 to 1,456 s each on 16 vCPUs (Intel Xeon)."]}